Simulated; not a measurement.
{"formula": "MgGa5Al", "space_group": "P4/mmm", "property": "relaxed structure and formation energy", "method": {"name": "r²SCAN", "program": "dft", "known_error": "On alloys and other crystals with few anions or none in our tests, it missed measured formation enthalpies by 0.05 eV per atom and volumes by 1.5% on average. Its competing phases and elements may have used any of our builds. Put on one zero, their energies agreed within 0.13 meV per atom in nine of ten, but about one magnetic run in fifty ended in another state."}, "notes": ["The hull is built from a list of measured and predicted phases of these elements, in the same method. Most of those were relaxed by a learned potential and then loosely by DFT, which in a few left the potential's cell as it was.", "The states at the Fermi level are averaged over about 0.1 eV.", "A label such as Ga1 counts that element's sites, in the structure's order.", "The formation energy is relative to hcp Mg, α-Ga and fcc Al.", "Our list of phases has no other structure of this formula, so none was compared."], "values": {"formation_energy_eV_per_atom": 0.031, "energy_above_hull_meV_per_atom": 100, "cohesive_energy_eV_per_atom": 2.75, "band_gap_eV": 0.0, "states_at_fermi_level_per_eV_per_atom": 0.32, "unenhanced_sommerfeld_coefficient_mJ_per_K2_per_mol_of_atoms": 0.76, "density_g_per_cm3": 5.17, "volume_Å3_per_atom": 18.34, "magnetic_order": "none", "dimensions_of_bonding": 3, "is_polar": false, "nearest_neighbours_Å": {"Ga–Al": 2.7, "Mg–Ga": 2.86}, "neighbours": {"Mg": "12 Ga (4 at 2.86 and 8 at 2.95 Å) [cuboctahedron]", "Ga1": "4 Mg at 2.86 Å and 8 Ga at 2.95 Å [cuboctahedron]", "Ga2": "2 Al at 2.70 Å, 6 Ga (4 at 2.86 and 2 at 2.95 Å) and 2 Mg at 2.95 Å", "Al": "8 Ga at 2.70 Å [distorted cube]"}, "shortest_distances_of_other_pairs_Å": {"Mg–Al": 3.94}, "lowest_mixture_of_other_formulas": [{"formula": "Mg2Ga5", "space_group": "I4/mmm", "share_of_atoms": 0.5, "formation_energy_eV_per_atom": -0.137, "structure_is_from": "the Materials Project"}, {"formula": "Ga", "share_of_atoms": 0.357}, {"formula": "Al", "share_of_atoms": 0.143}], "energy_above_that_mixture_meV_per_atom": 100}, "structure": {"cell": {"a": 4.038, "c": 7.875}, "sites": [["Mg", "1a", 0, 0, 0], ["Ga", "1c", 0.5, 0.5, 0], ["Ga", "4i", 0, 0.5, 0.2726], ["Al", "1b", 0, 0, 0.5]], "relaxed_in": "r²SCAN", "before_relaxation": {"source": "a calculated one from the Alexandria database", "space_group": "P4/mmm", "cell": {"a": 4.238, "c": 7.549}, "sites": [["Mg", "1a", 0, 0, 0], ["Ga", "1c", 0.5, 0.5, 0], ["Ga", "4i", 0, 0.5, 0.2776], ["Al", "1b", 0, 0, 0.5]]}}, "notes_on_the_results": {"notes": ["DFT reaches this structure both by itself and after a learned potential has taken the relaxation's first steps. No distortion of lower symmetry was looked for, except any that an order of spins or orbitals brings, so the crystal may be unstable against one.", "No moments survive from a start with parallel spins."]}, "run_times": {"relaxation_and_ground_state": ["The learned potential PET-MAD, first guess at the structure, which DFT may not use (7 atoms): 16 s on 4 vCPUs (AMD EPYC).", "r²SCAN single point, 5 runs (7 atoms): from 5 s (294 k-points, light settings) to 17 s (294 k-points, spin-polarised, light settings) on 4 vCPUs, summing to 51 s.", "r²SCAN relaxation, 2 runs (7 atoms): 11 s (100 k-points, 8 steps) and 13 s (294 k-points, 6 steps) on 4 vCPUs (Intel Xeon).", "r²SCAN relaxation (7 atoms, 720 k-points, 5 steps): 9 s on 16 vCPUs (Intel Xeon).", "r²SCAN single point with band energies (7 atoms, 384 k-points, bands at 160 k-points): 7 s on 4 vCPUs (AMD EPYC).", "Together these used 8.9 vCPU-minutes."]}}